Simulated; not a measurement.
{"formula": "Sr2Au4SnSb3", "space_group": "P-4m2", "property": "orbital make-up of the electronic states", "method": {"name": "r²SCAN+rVV10, with Löwdin's projections of the states", "program": "our DFT code", "known_error": "In our tests on 61 crystals, our DFT code and VASP agreed within 0.05 eV on a centre and 1 point on a share nine times in ten, but another choice of orbitals often changes a share by 10 to 60% of itself, and typically moves a centre by 0.1 eV, or by 0.3 for an early metal's d and 0.7 for a metal's p."}, "notes": ["Our DFT code projects the states on free atoms' orbitals, made orthogonal by Löwdin's method, and our own script averages over energy, so counts and shares are approximate.", "A shell's centre is the mean energy of the middle 80% of its filled states, over all its element's atoms, and its marks are the means around their 10% and 90% points. Its count includes its share of the bonds, so a formally empty shell has one too.", "Energies are from the Fermi level, and states are counted down to −12 eV, or −17 for Sn 5s, Sn 5p, Sb 5s and Sb 5p. A shell may have gaps between its marks, so its centre is a mean and needn't be a level. Weight in a distant band can pull a mark far out, and the centre too.", "Densities of states are of both spins, and are converged to about 5%, except beside narrow peaks and in dips. Those at the Fermi level are averaged over about 0.1 eV, so beside a steep edge they take in its tail.", "The rest of the states lies in shells that aren't named, such as most elements' outer s, or in no orbital, as between the atoms. Most metals' empty p shells aren't projected on, so their neighbours' counts and shares take in part of that weight.", "The empty d shell of Sr is projected on for the shares, and not for the counts.", "The d shell of Sr is wide enough to take in part of the neighbours' states, so its weight at the Fermi level can be too high.", "These states are calculated without spin–orbit coupling, which would split Au 5d, Sb 5p and Sn 5p."], "structure": {"cell": {"a": 4.705, "c": 11.394}, "sites": [["Sr", "2g", 0, 0.5, 0.2361], ["Au", "1a", 0, 0, 0], ["Au", "1b", 0.5, 0.5, 0], ["Au", "2g", 0, 0.5, 0.6366], ["Sn", "1c", 0.5, 0.5, 0.5], ["Sb", "1d", 0, 0, 0.5], ["Sb", "2g", 0, 0.5, 0.8689]], "relaxed_in": "r²SCAN+rVV10", "starting_structure": "a calculated one from the Alexandria database"}, "values": {"filled_shells": {"Au 5d": {"electrons_per_atom": 9.7, "centre_eV": -5.09, "lower_mark_eV": -6.2, "upper_mark_eV": -3.4}, "Sn 5s": {"electrons_per_atom": 1.7, "centre_eV": -7.07, "lower_mark_eV": -10.0, "upper_mark_eV": -1.7}, "Sn 5p": {"electrons_per_atom": 2.9, "centre_eV": -3.3, "lower_mark_eV": -7.7, "upper_mark_eV": -0.6}, "Sb 5s": {"electrons_per_atom": 1.8, "centre_eV": -9.83, "lower_mark_eV": -11.3, "upper_mark_eV": -3.2}, "Sb 5p": {"electrons_per_atom": 3.9, "centre_eV": -3.55, "lower_mark_eV": -6.5, "upper_mark_eV": -0.8}}, "states_at_the_fermi_level_per_eV_per_atom": 0.34, "mean_states_per_eV_per_atom_in_ranges_from_the_fermi_level": {"−1.5 to 0 eV": 0.39, "−0.3 to 0 eV": 0.34, "0 to 0.3 eV": 0.23, "0 to 1.5 eV": 0.24}, "shares_at_the_fermi_level_percent": {"Sb 5p": 41, "Sn 5p": 15, "Au 5d": 15, "Sr 4d": 14, "Sb 5s": 2, "Sn 5s": 2, "the rest": 12}, "states_at_the_fermi_level_per_eV_per_atom_of_its_element": {"Sr 4d": 0.23, "Au 5d": 0.12, "Sn 5s": 0.065, "Sn 5p": 0.5, "Sb 5s": 0.026, "Sb 5p": 0.46}}, "ground_state": {"method": "r²SCAN+rVV10", "program": "our DFT code", "energy_above_hull_meV_per_atom": 58, "magnetic_order": "none"}, "notes_on_the_results": {"notes": ["Within 1.5 eV of the Fermi level the density of states, per eV and atom and averaged over about 0.1 eV, is highest (0.51) at the lower end of that range. Within 1.5 eV of the Fermi level it is lowest (0.13) at +1.00 eV."]}, "run_times": {"this_property": ["Our DFT code, r²SCAN+rVV10 single point with density of states, 2 runs (10 atoms, 192 k-points, 1,176-point k-mesh for the density of states): 39 to 52 s each on 16 vCPUs (AMD EPYC).", "Of these, the runs added for the analysis of the shells (methods run: r²SCAN+rVV10) used 14 vCPU-minutes.", "Of these, the runs added for the analysis of the Fermi level (methods run: r²SCAN+rVV10) used 10 vCPU-minutes.", "A calculation may also rest on runs that weren't added for it."]}}